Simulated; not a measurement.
{"fragment": "Al(Me-amd)", "formula": "AlC4H9N2", "abbreviations": {"Me-amd": "N,N'-dimethylacetamidinate, C4H9N2"}, "face": "Ni(111)", "about": "Part of a network of reactions for the thermal atomic layer deposition of Ni on itself. The slab was cut from the crystal at rev-vdW-DF2's lattice (a = 3.497 Å), and is 6.1 Å thick, with its lowest 50% of atoms held. It's a magnet in rev-vdW-DF2, with up to 0.7 μB on an atom, and the learned potentials that proposed its structures take no spin. In rev-vdW-DF2's tests of this slab with Cl, CO and an adatom, a finer k-mesh than the energies' moved an energy of adsorption by up to 0.01 eV (0.8%), a wider cell (where the site was the same) by 0.007 eV (0.4%), and more held layers by 0.01 eV (0.6%), where the percentages are of those energies' mean size. r²SCAN+rVV10 makes the clean slab a stronger magnet than rev-vdW-DF2 does (0.81 μB an atom against 0.65), and can stand apart on it: counted from CH₄ and H₂, it puts a C atom 0.48 eV higher, against at most 0.13 on the pure metals without spin.", "method": "Plane-wave PAW DFT. rev-vdW-DF2 made the structures and vibrations, from starts that learned potentials proposed, and r²SCAN+rVV10, optB88-vdW and RPBE are single points on those structures. optB88-vdW is close kin to rev-vdW-DF2, so their agreement shows little, and RPBE has no dispersion, so it binds large fragments too weakly. A star marks what is adsorbed. Each fragment is alone in its cell on a clean face, where a film that grows is crowded and rough. Energies are electronic, with no zero-point energy unless they say so. The slab is Ni64, with its lowest 32 atoms held, in a cell of 0.85 nm² by 25 Å, with a dipole correction. Its k-mesh is 2×2 shifted for structures and 3×3 shifted for energies, which are extrapolated from a Gaussian smearing of 0.2 eV. Each energy had a search for lower electronic states. rev-vdW-DF2's also tested for a magnet, and the other methods have spin only where it found one. Free molecules and solids were relaxed in rev-vdW-DF2 too, in cells and meshes of their own, and each method has one cutoff for them and the slab. Atoms count as bonded within 1.22 times the sum of their covalent radii plus 0.1 Å, and hollows of different stacking aren't told apart. Wavenumbers are with the slab held still, so by the reduced mass the stretch of a bond to one of its atoms is too low, by up to about half where that atom is much the lighter.", "search": "The learned potential PET-MAD relaxed 112 starts, which were made by docking it at random sites. It then tried 96 changes to the lowest. Another learned potential relaxed 144 more starts. DFT relaxed 5 of the proposed structures.", "known_errors": ["Against 9 binding energies of H, O and small molecules on Ru, Rh and Ir, derived from measurements, the mean absolute error was 0.33 eV (29% of the mean size) in rev-vdW-DF2, 0.49 (43%) in r²SCAN+rVV10, 0.33 (29%) in optB88-vdW and 0.29 (25%) in RPBE. In rev-vdW-DF2, all of them were too strong. RPBE's error is mostly that of NH₃ and two alkanes, which it binds too weakly or not at all. In rev-vdW-DF2, 7 differences between them of over 0.2 eV (0.61 on average) were 25% off, and 100% had the right sign. So rev-vdW-DF2 missed our pass mark (0.2 eV and 25%, with differences under 50% off and 85% right in sign). Trends between faces are barely tested. No measured case had a halogen, a precursor or a large ligand, or was on Mo or a compound.", "In all 26 whole reactions that were checked against tabulated enthalpies (of metal halides, carbonyls and RuO₄), all four methods put the way from the gaseous precursor to the film too far uphill, by a mean 1.6 to 1.9 eV a molecule (47% to 57% of the mean size). Their spread doesn't show this error, and how it's shared among the steps is unknown.", "A random 75 early fragments were searched again, about three times as hard and from another seed. In rev-vdW-DF2 that found a state over 0.1 eV lower (3% of a mean formation energy) in 6 of them, by at most 0.8 eV. The larger ones among them had had about 50 to 65 starts on PET-MAD, where later ones have 112."], "formation_energy_eV": {"reaction": "Al(solid) + 4 CH4(g) + 2 NH3(g) → Al(Me-amd)* + 6.5 H2(g)", "rev-vdW-DF2": 1.72, "r²SCAN+rVV10": 2.37, "optB88-vdW": 1.46, "RPBE": 3.37, "range": "1.91 eV, 86% of their mean size (0.91 eV without RPBE)", "signs": "agree"}, "in_rev-vdW-DF2": {"bonded": "Al to 3 Ni", "bonds_to_the_slab_Å": {"Al1–Ni(s)": [2.35, 2.42, 2.42]}, "own_bonds_Å": {"Al1–N6": 1.93, "C2–N6": 1.44, "Al1–C7": 2.35, "N6–C7": 1.34, "C7–C8": 1.49, "Al1–N12": 1.93, "C7–N12": 1.34, "N12–C13": 1.44}, "bader_charge_e": 1.16, "bader_charges_e": {"Al1": 2.0, "C2": 0.37, "N6": -1.36, "C7": 0.98, "C8": 0.02, "N12": -1.36, "C13": 0.37}, "work_function_eV": {"clean": 5.33, "with_it": 3.41}, "d_band_centre_of_the_bonded_atoms_when_clean_eV": -1.46, "moment_of_the_cell_μB": {"clean": 41.45, "with_it": 40.42}, "largest_move_of_a_slab_atom_Å": 0.03, "wavenumbers_cm-1": "38 44 46 54 74 82 90 110 136 152 178 198 258 269 314 513 553 582 584 799 929 1010 1064 1086 1107 1126 1136 1254 1347 1382 1402 1417 1427 1439 1440 1441 1445 1497 1509 2893 2898 2938 2944 2953 2987 2989 3012 3053", "poses_and_their_eV_above_it_on_the_structures_mesh": [["Al to 3 Ni", 0.0], ["Al to 3 Ni; N to 1 Ni (×2); C to 1 Ni", 0.73]], "structure_Å": "Al1 0.00 0.00 1.90; C2 1.64 -1.88 3.90; H3 2.63 -1.50 4.23; H4 1.82 -2.55 3.05; H5 1.21 -2.48 4.72; N6 0.76 -0.82 3.47; C7 0.34 0.21 4.22; C8 0.70 0.45 5.65; H9 1.48 1.23 5.71; H10 -0.17 0.82 6.21; H11 1.08 -0.46 6.13; N12 -0.41 1.03 3.48; C13 -0.96 2.29 3.92; H14 -1.49 2.75 3.07; H15 -1.68 2.16 4.74; H16 -0.18 3.00 4.25; Ni(s) -1.19 -0.70 0.01; Ni(s) 1.32 -0.69 -0.01; Ni(s) 0.07 1.47 -0.01"}, "run_times": ["a search for a fragment's poses with the learned potential PET-MAD (80 atoms): 877 s on 16 vCPUs (Intel Xeon).", "relaxations with a learned potential, and not DFT (80 atoms): 29 s on one shared H100.", "rev-vdW-DF2 relaxation of a slab, 6 runs (64 to 80 atoms): 78 to 683 s each on 16 vCPUs (AMD EPYC, Intel Xeon).", "rev-vdW-DF2 single point on a slab, with a search for lower electronic states, 3 runs (64 to 80 atoms): 123 to 237 s each on 16 vCPUs (AMD EPYC).", "r²SCAN+rVV10 single point on a slab, with a search for lower electronic states, 2 runs (64 to 80 atoms): 859 to 1,260 s each on 16 vCPUs (AMD EPYC, Intel Xeon).", "optB88-vdW single point on a slab, with a search for lower electronic states, 2 runs (64 to 80 atoms): 463 to 625 s each on 16 vCPUs (Intel Xeon).", "RPBE single point on a slab, with a search for lower electronic states, 2 runs (64 to 80 atoms): 155 to 187 s each on 16 vCPUs (AMD EPYC, Intel Xeon).", "rev-vdW-DF2 force constants of an adsorbate by finite differences in the DFT code, 3 runs (80 atoms): 847 to 1,568 s each on 16 vCPUs (AMD EPYC, Intel Xeon)."]}